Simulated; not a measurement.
{"title": "A matched pair for the selective deposition of HfO₂: HfCl₄, with aniline as the inhibitor, on Pt(111) and on SiO₂", "precursor": "HfCl₄ [hafnium tetrachloride]", "inhibitor": "aniline", "series": ["Selective deposition: HfCl₄ [hafnium tetrachloride], after aniline, on two surfaces. The first is each member in turn, and the second is amorphous SiO₂ with 4.1 OH per nm²", "Selective deposition: HfCl₄ [hafnium tetrachloride], after each inhibitor, on two surfaces. The first is bare Pt(111), and the second is amorphous SiO₂ with 4.1 OH per nm²"], "method": "Plane-wave PAW DFT, on periodic slabs. Learned potentials quenched any glass and proposed the poses and paths, and r²SCAN+rVV10 refined the lowest, so it gives the structures, bond lengths and charges. The other functionals' energies are single points on those structures, with hybrids only where the slab has a gap. A lower pose or path may exist, and only a few sorts of first reaction were searched. On a layer those were up to three sorts at what is left of the surface, and one attack on the inhibitor.", "known_errors": "Such calculations failed our test of whether they predict a measured selectivity. A kinetic rule, which we fixed beforehand, turned their energies into a call of growth on one surface, on the other, or with no selectivity. It was right for 22 of 50 published cases (44%), where always saying “no selectivity” is right for 25. Of the 25 selective cases it got 6 and had 3 backwards, and it called 9 of the other 25 selective. Where all the functionals agreed it was right for 19 of 38. On 24 further cases it got 11, as does that same guess. This tests the slabs, the energies and that rule together, and says nothing of any one energy's accuracy. The simpler comparisons of rates that are given here weren't tested themselves, and neither they nor the methods' agreement should be read as a forecast of whether or where a film grows. Each surface is one small, ideal patch, which is taken to stay as it is. A rate is that of the most reactive site that was found, however scarce, so a face with few such sites can seem as reactive as one with many. Steps, grain boundaries, dirt, later reactions, the precursor's decomposition in the gas and the growth of nuclei are left out, so a ratio of first steps' rates isn't a film's selectivity. This method's transition states missed our check against measurements: r²SCAN+rVV10 put 18 of 19, mostly of small molecules on silicon and metals, lower against the gas than experiments do, and was off by 0.38 eV on average (76% of their mean size, or 3.7 decades in a rate at 250 °C), and rev-vdW-DF2 by 0.30 eV (59%). A second check judged r²SCAN+rVV10's mean errors by pass marks that we fixed beforehand. Its measurements are mostly of small molecules, and its desorptions mostly of weakly bound ones, near 200 K. The 55 free-energy barriers to desorption from metals were 22% off, mostly too high, which passes, but is no better than guessing one value for all (rev-vdW-DF2 was 30% off, mostly too low, and misses). Without Au and Ag r²SCAN+rVV10's error is 32%, which would miss. The 31 on bare oxides and graphite were 18% off, which passes (rev-vdW-DF2 was 29% off, and misses). The 20 prefactors of desorption were 1.5 decades off, mostly too high, which only just passes, but is no better than guessing one value for all. The 16 free-energy barriers to a first reaction on metals were 26% off, mostly too low, which misses (rev-vdW-DF2 was 26% off, mostly too low, and misses). The 14 free-energy barriers to a layer's decomposition on metals were 51% off, mostly too high, which misses, and is no better than guessing one value for all (rev-vdW-DF2 was 50% off, and misses). The worst was four times too high, in a perfect layer that left its fragments no free site, and 3 more layers gave no value. The 10 chances that a precursor reacts at a collision were 4.2 decades off, too high in 8, which misses, and is no better than guessing one value for all (rev-vdW-DF2 was 4.0 decades off, too high in 8, and misses). About half of those references are our estimates from the dose that saturates a face, whereas the calculation is for its best site. The 12 chances that H₂ or CH₄ reacts at a collision with a metal were 1.6 decades off, too high in 12, which passes (rev-vdW-DF2 was 1.0 decades off, too high in 10, and passes). The 43 full layers' densities were 27% off, which misses. On metals the outcome was right for 42 of 43 molecules that react on heating, and 18 of 27 that leave whole, which misses. Another 5 of its slowest cases hadn't ended. No rate was checked for a precursor of Mo, Ru or Hf, on a native oxide, or for any precursor on a layer. The SiO₂ slab isn't in its lowest form. The values here count from the slab as it was prepared, unless they say otherwise.", "definitions": "Energies are electronic ones, in eV, with no zero-point term. A binding energy, a top and a reaction energy count from the surface and the molecule apart, and are negative where they lie lower. A reaction's top is its highest saddle, or what stands in for one, and its products may lie higher still. Its barrier is that top above the whole molecule's bound state, as it's given. No barrier was searched between that state and the gas or a path's start, so the desorption barrier is taken as the binding's size. A reaction's values are those of the site where its path was followed, and its product may lie lower at another. A table of the fastest reaction's rates takes each method's own fastest at each temperature. But on a layer each reaction's way in from the gas was followed too, and gives the top where it's the harder step. A star marks what is bound to the surface, and ·H a molecule or ligand that has taken up a hydrogen.", "rates": {"about": "Rates are by transition-state theory, from each named method's energies on r²SCAN+rVV10's structures, with a value for each temperature. The spread is the range of the methods' logarithms. rev-vdW-DF2 and optB88-vdW are close kin, so their agreement shows little. Gases are ideal, with their translation, rigid rotation, symmetry number and spin. Calculated vibrations are r²SCAN+rVV10's harmonic ones, of the whole molecule and of the surface's light atoms that it engages. A small imaginary one counts as real, and any under 50 cm⁻¹ is raised to that. Vibrations from the clean face are r²SCAN+rVV10's harmonic ones for the same sort of state without the inhibitor, so they leave out any entropy that crowding takes. Estimated vibrations come from a rule of ours, which turns a gas's rigid motions into soft vibrations and is fitted to calculated ones, so their prefactors are only typical ones. On 919 calculated states, most of them outside that fit, it misses the free energy's thermal part by 12% on average (about 13-fold in a rate at 280 °C), and by far more with bulky ligands, so it's shifted to match a like calculated state where there is one. Every site is taken to cover 0.2 nm², to match the calculated one, to ignore its neighbours and to trap each molecule that strikes it while it's empty. Desorption follows from that by detailed balance. “At once” marks a constant over kT/h, about 10¹³ s⁻¹, where this theory fails and no spread is given. A reaction's rate is how fast an unreacted site is converted for good, if that were its only reaction. A product can fall back until its by-product leaves, or until a further step uses it up, which is assumed to take a second. Only the time that a site spends unreacted is counted, so a rate can exceed that step's. An H atom that splits off an arriving molecule on a metal is assumed not to return. The rate includes the wait for a molecule, so it can't exceed the collisions, and methods that all reach that limit may still differ on the barrier. Tunnelling, other conformers and a weakly bound molecule's free gliding are left out, so the spread isn't the whole error. These are single steps on an ideal face, and not rates of growth.", "celsius": [150, 250, 350], "pressures_Pa": {"precursor": 10, "inhibitor": 100}}, "surfaces": {"Pt(111)": {"is": "bare Pt(111)", "work_function_eV": {"r²SCAN+rVV10": 5.82}}, "SiO₂": {"is": "amorphous SiO₂ with 4.1 OH per nm²", "note": "This is one patch of 1.5 nm² of one glass, whose sites differ from each other and from other patches'. It has strained small rings, and hollows about 5 Å deep.", "slab's_band_edges_from_the_vacuum_eV": {"r²SCAN+rVV10": {"highest_filled": -8.15, "lowest_empty": -1.93}, "HSE06-D3(BJ)": {"highest_filled": -9.09, "lowest_empty": -1.75}}}}, "precursor_on_the_clean_surfaces": {"Pt(111)": {"cell": "1.07 nm², 64 atoms before the gas, 3×3 k-points and 570 eV", "doubts": ["Some of these results are doubtful; see the notes after them."], "whole_molecule": {"held_by": "4 bonds between its Hf and the face's Pt and 3 bonds between its Cl and the face's Pt", "shortest_distances_Å": {"its Hf to the face's Pt": 2.53, "its Cl to the face's Pt": 2.42}, "its_most_stretched_bond": "Hf–Cl, by 9%", "bader_charge_of_the_bound_molecule_e": 0.16, "binding_energy_eV": {"r²SCAN+rVV10": -2.01, "rev-vdW-DF2": -1.49, "optB88-vdW": -1.52, "spread": "0.52 eV (26%)"}, "vibrations": "calculated", "desorption": {"log10_prefactor_per_second_at_250_C": 17.1, "log10_rate_constant_per_second": {"r²SCAN+rVV10": [-5.6, -1.2, 1.7], "rev-vdW-DF2": [0.6, 3.7, 5.9], "optB88-vdW": [0.3, 3.5, 5.7], "spread": [6.2, 4.9, 4.2]}}}, "fastest_reaction_by_r²SCAN+rVV10_at_250_C": {"equation": "HfCl₄ → HfCl₃* + Cl*", "doubts": ["Some of these results are doubtful; see the notes after them."], "sort": "scission of its Hf–Cl bond", "lengths_at_its_top_Å": {"Hf–Cl, parting": 3.19}, "bader_charge_of_the_gas's_atoms_at_its_end_e": 0.2, "reaction_energy_eV": {"r²SCAN+rVV10": -1.99, "rev-vdW-DF2": -1.45, "optB88-vdW": -1.47, "spread": "0.54 eV (27%)"}, "vibrations": "calculated", "log10_prefactor_per_second_at_250_C": 13.0, "notes_on_the_results": {"doubts": ["By r²SCAN+rVV10 at 250 °C its product mostly falls back, so its rate rests on the assumed further step, and would be higher if that is quicker, as when its parts move apart on the metal or one of them desorbs."]}}, "notes_on_the_results": {"doubts": ["The program warned of the electronic state or energy of the bound molecule (unconfirmed nonmagnetic state)."]}}, "SiO₂": {"cell": "1.45 nm², 101 atoms before the gas, 1×1 k-points and 540 eV", "whole_molecule": {"held_by": "2 bonds between its Hf and the face's O and 2 hydrogen bonds between its Cl and the face's H", "shortest_distances_Å": {"its Hf to the face's O": 2.32, "its Cl to the face's H": 2.36}, "its_most_stretched_bond": "Hf–Cl, by 6%", "bader_charge_of_the_bound_molecule_e": -0.04, "binding_energy_eV": {"r²SCAN+rVV10": -1.32, "rev-vdW-DF2": -1.03, "optB88-vdW": -1.28, "HSE06-D3(BJ)": -1.36, "ωB97M-V": -1.44, "spread": "0.41 eV (31%)"}, "vibrations": "calculated", "desorption": {"log10_prefactor_per_second_at_250_C": 17.4, "log10_rate_constant_per_second": {"r²SCAN+rVV10": [3.0, 5.7, 7.6], "rev-vdW-DF2": [6.4, 8.5, 9.9], "optB88-vdW": [3.5, 6.2, 8.0], "HSE06-D3(BJ)": [2.5, 5.4, 7.3], "ωB97M-V": [1.6, 4.6, 6.7], "spread": [4.8, 3.9, 3.2]}}}, "fastest_reaction_by_r²SCAN+rVV10_at_250_C": {"equation": "O–H* + HfCl₄ → O–HfCl₃* + HCl", "sort": "exchange of its Cl with the face's O–H", "lengths_at_its_top_Å": {"O–H, parting": 1.39, "H–Cl, forming": 1.43, "Hf–O, forming": 2.1}, "reaction_energy_with_the_by_product_in_the_gas_eV": {"r²SCAN+rVV10": -0.56, "rev-vdW-DF2": -0.43, "optB88-vdW": -0.59, "HSE06-D3(BJ)": -0.66, "ωB97M-V": -0.67, "spread": "0.24 eV (43%)"}, "desorption_barrier_of_the_by_product_eV": {"r²SCAN+rVV10": 0.5, "rev-vdW-DF2": 0.4, "optB88-vdW": 0.49, "HSE06-D3(BJ)": 0.43, "ωB97M-V": 0.49, "spread": "0.10 eV (20%)"}, "vibrations": "calculated", "log10_prefactor_per_second_at_250_C": 12.5}}}, "inhibitor_on_the_clean_surfaces": {"Pt(111)": {"cell": "1.07 nm², 64 atoms before the gas, 3×3 k-points and 570 eV", "doubts": ["Some of these results are doubtful; see the notes after them."], "whole_molecule": {"held_by": "6 bonds between its C and the face's Pt", "shortest_distances_Å": {"its C to the face's Pt": 2.14}, "its_most_stretched_bond": "C–C, by 7%", "bader_charge_of_the_bound_molecule_e": 0.3, "binding_energy_eV": {"r²SCAN+rVV10": -2.67, "rev-vdW-DF2": -2.17, "optB88-vdW": -2.0, "spread": "0.67 eV (25%)"}, "vibrations": "calculated", "desorption": {"log10_prefactor_per_second_at_250_C": 19.7, "log10_rate_constant_per_second": {"r²SCAN+rVV10": [-11.6, -5.6, -1.5], "rev-vdW-DF2": [-5.6, -0.7, 2.5], "optB88-vdW": [-3.5, 0.9, 3.9], "spread": [8.1, 6.5, 5.4]}}}, "fastest_reaction_by_r²SCAN+rVV10_at_250_C": {"equation": "aniline → NHPh* + H*, by N–H scission", "doubts": ["Some of these results are doubtful; see the notes after them."], "sort": "scission of its N–H bond", "lengths_at_its_top_Å": {"N–H, parting": 1.55}, "bader_charge_of_the_gas's_atoms_at_its_end_e": -0.05, "reaction_energy_eV": {"r²SCAN+rVV10": -2.05, "rev-vdW-DF2": -1.47, "optB88-vdW": -1.27, "spread": "0.78 eV (38%)"}, "vibrations": "calculated", "log10_prefactor_per_second_at_250_C": 12.5, "notes_on_the_results": {"doubts": ["By r²SCAN+rVV10 at 250 °C its H could return within a second, so its rate holds only if that H is carried off."]}}, "other_reactions": [{"equation": "aniline → C₆H₆N* + H*, by C–H scission", "doubts": ["Some of these results are doubtful; see the notes after them."], "r²SCAN+rVV10": {"reaction_energy_eV": -1.84}, "notes_on_the_results": {"doubts": ["Its reaction energy is that of a lower form of the product, to which no way was calculated."]}}], "notes_on_the_results": {"doubts": ["The program warned of the electronic state or energy of the bound molecule (unconfirmed nonmagnetic state)."]}}, "SiO₂": {"cell": "1.45 nm², 101 atoms before the gas, 1×1 k-points and 540 eV", "whole_molecule": {"held_by": "1 hydrogen bond between its N and the face's H", "shortest_distances_Å": {"its N to the face's H": 1.73}, "bader_charge_of_the_bound_molecule_e": 0.11, "binding_energy_eV": {"r²SCAN+rVV10": -1.13, "rev-vdW-DF2": -1.03, "optB88-vdW": -1.3, "HSE06-D3(BJ)": -1.16, "ωB97M-V": -1.17, "spread": "0.27 eV (24%)"}, "vibrations": "calculated", "desorption": {"log10_prefactor_per_second_at_250_C": 17.4, "log10_rate_constant_per_second": {"r²SCAN+rVV10": [5.1, 7.5, 9.0], "rev-vdW-DF2": [6.3, 8.5, 9.9], "optB88-vdW": [3.1, 5.8, 7.7], "HSE06-D3(BJ)": [4.7, 7.2, 8.8], "ωB97M-V": [4.7, 7.1, 8.7], "spread": [3.2, 2.7, 2.2]}}}, "fastest_reaction_by_r²SCAN+rVV10_at_250_C": {"equation": "OH* + aniline → NHPh* + H₂O", "doubts": ["Some of these results are doubtful; see the notes after them."], "sort": "condensation of its N–H with the face's O–H group", "lengths_at_its_top_Å": {"N–H, parting": 1.34, "O–H, parting": 1.34, "Si–N, forming": 1.85, "H–O, forming": 1.18}, "desorption_barrier_of_the_by_product_eV": {"r²SCAN+rVV10": 0.5, "rev-vdW-DF2": 0.38, "optB88-vdW": 0.46, "HSE06-D3(BJ)": 0.39, "ωB97M-V": 0.47, "spread": "0.12 eV (24%)"}, "vibrations": "calculated", "log10_prefactor_per_second_at_250_C": 11.8, "notes_on_the_results": {"doubts": ["An approximate top stands in for its transition state, so its rate is rough.", "Its top is a saddle that a separate search of ours found, and wasn't converged again here."]}}, "other_reactions": [{"equation": "aniline → NHPh* + H*, by N–H scission, opening one of the face's Si–O bonds", "r²SCAN+rVV10": {"reaction_energy_eV": -0.46}, "notes_on_the_results": {"doubts": ["At 250 °C its product mostly falls back."]}}]}}, "inhibitor_layers": {"Pt(111)": {"form": "a layer of whole aniline molecules (aniline → aniline*)", "molecules_in_the_cell": 3, "molecules_per_nm2": 1.8, "height_Å": 2.9, "bonds_to_the_face": {"C–Pt": {"for_each_molecule": 5.7, "mean_Å": 2.18}}, "share_of_the_face_hidden_from_above": 0.71, "widest_opening_from_above_Å": 2.5, "widest_opening_with_one_missing_Å": 7.7, "energy_of_adding_the_first_eV": {"r²SCAN+rVV10": -2.89, "rev-vdW-DF2": -2.37, "optB88-vdW": -2.19, "spread": "0.70 eV (24%)"}}, "SiO₂": {"form": "a layer of C₆H₆N from aniline, held by N–Si bonds, in place of some of the face's OH (aniline + OH* → C₆H₆N* + H₂O)", "molecules_in_the_cell": 5, "molecules_per_nm2": 3.4, "height_Å": 3.9, "bonds_to_the_face": {"N–Si": {"mean_Å": 1.7}}, "hydrogen_bonds": {"the face's O–H to its N": {"for_each_molecule": 0.2, "mean_Å": 1.78}, "its N–H to the face's O": {"for_each_molecule": 0.2, "mean_Å": 2.17}}, "share_of_the_face_hidden_from_above": 0.81, "widest_opening_from_above_Å": 3.2, "widest_opening_with_one_missing_Å": 4.3, "energy_of_adding_the_first_eV": {"r²SCAN+rVV10": 0.11, "rev-vdW-DF2": 0.12, "optB88-vdW": -0.07, "HSE06-D3(BJ)": -0.05, "ωB97M-V": 0.0, "spread": "0.19 eV (173%)"}, "notes_on_the_results": {"doubts": ["By r²SCAN+rVV10 this form wouldn't be taken up in 100 s at 100 Pa and then stay for a second, between 100 and 300 °C, so the layer may not form.", "At 200 °C, with the inhibitor at 100 Pa and what it gives off at 0.1 Pa, this layer's free energy is about 0.4 eV a cell above that of a layer of 1 molecule, by r²SCAN+rVV10 and a lone molecule's thermal terms. So it would fill only with more of the inhibitor, or less of that gas."]}}}, "precursor_on_a_full_layer": {"Pt(111)": {"note": "These take the layer as given, though r²SCAN+rVV10 doesn't show it to stay at 250 or 350 °C.", "doubts": ["Some of these results are doubtful; see the notes after them."], "whole_molecule": {"held_by": "bonding of its Hf to an inhibitor's N", "shortest_distances_Å": {"its Hf to an inhibitor's N": 2.37}, "height_of_its_Hf_above_the_undisturbed_layer's_highest_heavy_atom_Å": 2.1, "bader_charge_of_the_bound_molecule_e": -0.1, "binding_energy_eV": {"r²SCAN+rVV10": -1.3, "rev-vdW-DF2": -1.12, "optB88-vdW": -1.3, "spread": "0.18 eV (14%)"}, "vibrations": "estimated", "desorption": {"log10_prefactor_per_second_at_250_C": 17.2, "log10_rate_constant_per_second": {"r²SCAN+rVV10": [2.4, 5.2, 7.1], "rev-vdW-DF2": [4.6, 7.0, 8.6], "optB88-vdW": [2.5, 5.3, 7.2], "spread": [2.2, 1.8, 1.5]}}}, "other_reactions": [{"equation": "[C₆H₆N]H* + HfCl₄ → [C₆H₆N]HfCl₃* + HCl, where the inhibitor's group is in square brackets", "r²SCAN+rVV10": {"reaction_energy_with_the_by_product_in_the_gas_eV": 0.85}, "notes_on_the_results": {"doubts": ["It rises to its products, with no saddle.", "In the learned potential its products didn't keep the equation's bonds while they lay together on the surface, so only their energy apart is given."]}}], "notes_on_the_results": {"doubts": ["The whole precursor also has a lower state between the inhibitors. The rates don't wait in it, and so may be too high where it's cool."]}}, "SiO₂": "It wasn't calculated, since this layer isn't shown to stay at any of these temperatures, by any of the methods."}, "precursor_on_a_layer_with_one_molecule_missing": {"Pt(111)": {"note": "These take the layer as given, though r²SCAN+rVV10 doesn't show it to stay at 250 or 350 °C.", "whole_molecule": {"held_by": "bonding of its Hf to the face's Pt, bonding of its Cl to the face's Pt and hydrogen bonding of its Cl to an inhibitor's H", "shortest_distances_Å": {"its Cl to the face's Pt": 2.49, "its Hf to the face's Pt": 2.67}, "height_of_its_Hf_above_the_undisturbed_layer's_highest_heavy_atom_Å": -0.5, "bader_charge_of_the_bound_molecule_e": -0.15, "binding_energy_eV": {"r²SCAN+rVV10": -2.69, "rev-vdW-DF2": -2.22, "optB88-vdW": -2.36, "spread": "0.47 eV (17%)"}, "vibrations": "estimated", "desorption": {"log10_prefactor_per_second_at_250_C": 17.2, "log10_rate_constant_per_second": {"r²SCAN+rVV10": [-14.2, -8.2, -4.1], "rev-vdW-DF2": [-8.6, -3.6, -0.3], "optB88-vdW": [-10.2, -4.9, -1.4], "spread": [5.6, 4.6, 3.8]}}}, "reactions": "No further reaction was searched, since in the learned potential the precursor reacts freely with the face itself. The products of scission of its Hf–Cl bond didn't keep their bonds as DFT relaxed them."}, "SiO₂": "It wasn't calculated, since this layer isn't shown to stay at any of these temperatures, by any of the methods."}, "comparison": {"about": "These are calculated steps on ideal slabs, and no forecast of whether or where a film grows, even where the methods agree. A rule that we built on such steps called 22 of 50 published cases of selective deposition rightly (44%), where always saying “no selectivity” gets 25. What follows comes from the same states as the rates above. The precursor's uptake is how often an empty site gains it for at least a second. Where the bound molecule stays that long, every collision is assumed to count, less any that a calculated saddle before that state turns back. Otherwise it's the collisions times the chance of its likeliest reaction that leaves its central atom there. It has a range where a product can fall back or carry that atom off, or where the whole molecule, if it ignored its neighbours, would fill most sites but leaves within a second, as the further step that uses that state up takes a second or no time. Where r²SCAN+rVV10 has a by-product leave within that second, its calculated exit is the further step, and gives no range. By our own criterion the inhibitor stays where a lone molecule takes the layer's form within 100 s at 100 Pa, and then can't return to the gas within a second. A form that loses an H to a metal, or an acidic one to a bare metallic nitride's N or a metal's adsorbed O (whose hop to the metal is assumed), stays instead unless it's over 0.2 eV uphill in free energy, with that H adsorbed or gone as H₂ at 0.1 Pa, and always where we lack the H's energy. The layer is then taken to be complete, unless heat removes one of its molecules, or takes one over the top of a scission on a metal (other than a β hydrogen's), within a second, which may only thin it, and the precursor then has no rate. Nor has it where a form that wouldn't last crosses such a top, or loses one of two fragments other than H, sooner than it returns to the gas. Otherwise, where no form stays the surface is taken to be clean, though a few molecules may still break there, and where only another form does, whose layer wasn't calculated, the precursor has no rate. A layer is full by our own cut-off on what a further molecule gains, and a missing molecule's site is as it was before the inhibitor came. Further bonds, cross-links and reactions of a molecule's leftover ligands are left out, and only a few sorts of loss were searched. A form that has given off a by-product is assumed not to return, though on a hydroxylated oxide it might, by taking a neighbouring OH's proton.", "the_inhibitor's_fate": {"Pt(111)": {"r²SCAN+rVV10": ["stays", "is thinned by heat", "is thinned by heat"], "rev-vdW-DF2": ["is thinned by heat", "is thinned by heat", "doesn't stay"], "optB88-vdW": ["is thinned by heat", "has no known fate (its layer's energies and a lone molecule's disagree)", "doesn't stay"]}, "SiO₂": {"r²SCAN+rVV10": ["reacts too slowly to stay", "reacts too slowly to stay", "reacts too slowly to stay"], "rev-vdW-DF2": ["reacts too slowly to stay", "reacts too slowly to stay", "reacts too slowly to stay"], "optB88-vdW": ["reacts too slowly to stay", "reacts too slowly to stay", "reacts too slowly to stay"], "HSE06-D3(BJ)": ["reacts too slowly to stay", "reacts too slowly to stay", "reacts too slowly to stay"], "ωB97M-V": ["reacts too slowly to stay", "reacts too slowly to stay", "reacts too slowly to stay"]}}, "log10_of_the_precursor's_uptake_on_Pt(111)_over_that_on_SiO₂": {"without the inhibitor": {"r²SCAN+rVV10": [0.0, 0.0, -0.9], "rev-vdW-DF2": [-0.3, "-2.8 to 0.4", "-4.3 to 1.0"], "optB88-vdW": [-0.3, "-3.1 to 0.0", "-5.1 to 0.1"], "spread": [0.3, 3.1, 4.2]}}, "at_250_C": {"the inhibitor": "By r²SCAN+rVV10, on Pt(111) the inhibitor is thinned by heat, and on SiO₂ it reacts too slowly to stay. On Pt(111) the full layer's last molecule desorbs in about 10^-2 s. On SiO₂ the inhibitor would react in about 10^4.9 s, so a longer dose or a slightly lower barrier would leave some of it. On SiO₂ the inhibitor's own barrier is rough, as its top is no saddle. By optB88-vdW, on Pt(111) it has no known fate (its layer's energies and a lone molecule's disagree).", "without the inhibitor": "By r²SCAN+rVV10, on Pt(111) the precursor binds by 2.0 eV and stays, and is assumed to be taken up at every collision, which is an upper limit, as any barrier on its way in is left out. On SiO₂ the precursor is taken up by reacting (O–H* + HfCl₄ → O–HfCl₃* + HCl), at about 10^4 s⁻¹. Its calculated uptake is within tenfold on the two by r²SCAN+rVV10, but left undecided between the two by rev-vdW-DF2 and optB88-vdW. It's over 1 s⁻¹ on both by all 3 methods."}}, "run_times": {"about": "Measured hours of all the calculations that this pair draws on, most of which other records share. A card is a GPU.", "programs": ["dft", "dft", "PET-MAD-S 1.6.0", "dft-python", "simple-dftd3 1.7"], "r²SCAN+rVV10": {"core_hours": 1460.61}, "rev-vdW-DF2": {"core_hours": 178.79}, "optB88-vdW": {"core_hours": 201.6}, "HSE06-D3(BJ)": {"core_hours": 2.75, "card_hours": 0.1}, "ωB97M-V": {"core_hours": 6.97, "card_hours": 0.2}, "searches, and other runs": {"core_hours": 347.61, "card_hours": 0.2}}}